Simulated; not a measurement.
{"formula": "Rb3KSb2O5", "space_group": "Cm", "property": "electric field gradients and quadrupole couplings", "method": {"name": "r²SCAN", "program": "dft", "known_error": "In our tests on 74 crystals, 83 quadrupole couplings of various elements lay typically 10% from the measured ones, and within 25% four times in five, though small ones can be far off."}, "notes": ["The gradients are for atoms at rest. Vzz is the tensor's principal value of largest size. A coupling is the size of eQVzz/h, for the isotope's tabulated quadrupole moment Q (Stone, IAEA, INDC(NDS)-0833, 2021). A site's number counts its element's sites in the structure's order.", "Spin–orbit coupling is left out, which can move the gradients at and beside Sb. In our tests it moved some heavy elements' by next to nothing, and Bi's in Bi₂Se₃ by over half.", "The remaining notes are on the crystal's structure and ground state.", "The gap in r²SCAN is typically 20 to 30% too narrow, by our tests."], "caution": "Some of these results are doubtful; see the notes after them.", "structure": {"cell": {"a": 10.092, "b": 6.563, "c": 7.823, "beta": 97.57}, "sites": [["Rb", "2a", 0, 0, 0], ["Rb", "2a", 0.3303, 0, 0.2878], ["Rb", "2a", 0.659, 0, 0.6458], ["K", "2a", 0.6655, 0, 0.1466], ["Sb", "2a", 0.3014, 0, 0.809], ["Sb", "2a", 1.002, 0, 0.4567], ["O", "2a", 0.113, 0, 0.687], ["O", "4b", 0.0792, 0.2254, 0.3504], ["O", "4b", 0.2758, 0.2246, 0.9566]], "relaxed_in": "r²SCAN", "starting_structure": "a calculated one from the Open Quantum Materials Database"}, "values": {"sites": {"Rb1": {"Vzz_1e21_V_per_m2": -2.92, "asymmetry": 0.81, "isotope": "87Rb", "quadrupole_coupling_size_MHz": 9.44, "highest_NQR_line_MHz": 5.21}, "Rb2": {"Vzz_1e21_V_per_m2": -3.67, "asymmetry": 0.11, "isotope": "87Rb", "quadrupole_coupling_size_MHz": 11.8, "highest_NQR_line_MHz": 5.93}, "Rb3": {"Vzz_1e21_V_per_m2": 7.36, "asymmetry": 0.41, "isotope": "87Rb", "quadrupole_coupling_size_MHz": 23.8, "highest_NQR_line_MHz": 12.2}, "K": {"Vzz_1e21_V_per_m2": 6.2, "asymmetry": 0.17, "isotope": "39K", "quadrupole_coupling_size_MHz": 9.04, "highest_NQR_line_MHz": 4.54}, "Sb1": {"Vzz_1e21_V_per_m2": -33.0, "asymmetry": 0.82, "Vzz_axis": "at 55° to its shortest bond (to O)", "isotope": "121Sb", "quadrupole_coupling_size_MHz": 433, "highest_NQR_line_MHz": 118}, "Sb2": {"Vzz_1e21_V_per_m2": -32.6, "asymmetry": 0.82, "Vzz_axis": "at 56° to its shortest bond (to O)", "isotope": "121Sb", "quadrupole_coupling_size_MHz": 429, "highest_NQR_line_MHz": 117}, "O1": {"Vzz_1e21_V_per_m2": 10.5, "asymmetry": 0.16, "isotope": "17O", "quadrupole_coupling_size_MHz": 6.47, "highest_NQR_line_MHz": 1.93}, "O2": {"Vzz_1e21_V_per_m2": 7.71, "asymmetry": 0.25, "isotope": "17O", "quadrupole_coupling_size_MHz": 4.77, "highest_NQR_line_MHz": 1.41}, "O3": {"Vzz_1e21_V_per_m2": 7.91, "asymmetry": 0.32, "isotope": "17O", "quadrupole_coupling_size_MHz": 4.9, "highest_NQR_line_MHz": 1.44}}}, "ground_state": {"method": "r²SCAN", "program": "dft", "energy_above_hull_meV_per_atom": 13, "magnetic_order": "none"}, "notes_on_the_results": {"notes": ["By Löwdin's projections, Sb1's p orbital along the axis of Vzz holds 1.00 electrons, and the two across it 0.62 each on average; Sb2's p orbital along the axis of Vzz holds 1.00 electrons, and the two across it 0.61 each on average. These counts move charge from anions to cations, so they compare only between sites with like neighbours, and to about 0.03 electron. In our tests such counts followed large changes of a gradient, but not always those of about 10%.", "Where the asymmetry is near 1, Vzz's sign and axis say little."]}, "run_times": {"this_property": ["r²SCAN single point with electric field gradients (11 atoms, 144 k-points): 30 s on 4 vCPUs (Intel Xeon).", "r²SCAN single point (11 atoms, 144 k-points): 29 s on 4 vCPUs (Intel Xeon).", "Together these used 3.9 vCPU-minutes."]}}